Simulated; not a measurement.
{"formula": "RbKHgO", "space_group": "Imm2", "property": "band gap", "method": {"name": "HSE06, without phonons or spin–orbit coupling, but for the values that name the coupling", "program": "dft", "known_error": "In our tests on 150 semiconductors to which it gave 1 to 4 eV, HSE06 missed the measured gap by 0.3 eV on average, and was up to about 1 eV too narrow in ionic ones."}, "notes": ["HSE06's band edges were sought on its k-mesh, at points where the ground state's bands lie at or near their edges, and where its own levels pointed to a narrower gap. So a place that symmetry doesn't fix is usually taken from those bands, and is only rough.", "The change that spin–orbit coupling makes to the gap is from HSE06 made self-consistent with it.", "Coordinates of k are in the reciprocal axes of the conventional cell."], "structure": {"cell": {"a": 3.747, "b": 4.569, "c": 13.371}, "sites": [["Rb", "2a", 0, 0, 0], ["K", "2b", 0, 0.5, 0.1702], ["Hg", "2a", 0, 0, 0.3661], ["O", "2a", 0, 0, 0.535]], "relaxed_in": "r²SCAN+rVV10", "starting_structure": "a calculated one from the Alexandria database"}, "values": {"band_gap_eV": 1.18, "gap_type": "indirect", "valence_top_at": "zone-boundary point k = (0.5, 0.5, 0)", "conduction_bottom_at": "zone-boundary point k = (0, 0.5, 0.5)", "least_direct_gap_eV": 1.76, "least_direct_gap_at": "near k = (0.51, 0.02, 0.07)", "band_gap_with_spin_orbit_eV": 1.18, "least_direct_gap_with_spin_orbit_eV": 1.72}, "ground_state": {"method": "r²SCAN+rVV10", "program": "dft", "energy_above_hull_meV_per_atom": 89, "band_gap_eV": 0.83, "band_gap_with_spin_orbit_eV": 0.83, "magnetic_order": "none"}, "run_times": {"this_property": ["HSE06 single point with band energies (4 atoms, 144 k-points, bands at 7 k-points): 13 s on 16 vCPUs (Intel Xeon).", "HSE06 single point with band energies (4 atoms, 40 k-points, bands at 5 k-points): 15 s on 16 vCPUs (Intel Xeon).", "HSE06+SOC single point with band energies (4 atoms, 40 k-points, bands at 5 k-points): 44 s on 16 vCPUs (Intel Xeon).", "Together these used 19 vCPU-minutes."]}}